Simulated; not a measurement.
{"property": "core-level binding energies and their shifts (XPS)", "surface": "bare Mo(110)", "species": "NEt3 (triethylamine), adsorbed whole. Its N is bonded to 1 Mo of the surface.", "structure_from": "r²SCAN+rVV10 in our DFT code relaxed it, after a search with a learned potential. It's the lowest structure found in which the adsorbate stays whole, and its reactions, which may lead lower, weren't searched for. In that functional it lies at -1.36 eV from the clean slab and the free adsorbate.", "series": ["Core levels after adsorption of NEt3 on the close-packed faces of bare metals, changing the metal", "Core levels after adsorption of NEt3 on the metals, nitrides and oxides that meet in selective deposition, changing the surface"], "slab": "The slab was cut from the bulk crystal, with 4 atomic layers. The lowest 2 are held at the bulk's places. Here its cell has 64 Mo, 6 C, N and 15 H in all, on 1.12 nm², which makes 0.89 of the added species per nm².", "definition": "A binding energy is the energy that takes one electron out of that atom's core shell, with the other electrons relaxed and the nuclei held, as in the main line of an X-ray photoelectron spectrum (XPS). It counts from the Fermi level. For a shift from a gas, the clean face's work function is added. A shift is this line less the other, so that a positive one is a higher binding energy. Its initial-state part is the change in the depth of the shell's Kohn–Sham level without a hole, and its final-state part is the rest, which is negative where the hole is better screened. Satellites, multiplets and vibrations are left out.", "method": "Plane-wave PAW DFT in VASP 6.6.1, in r²SCAN, RPBE and PBEsol, all on that one structure, with a cutoff of 450 eV, real-space projectors, Gaussian smearing of 0.15 eV, a Γ-centred 3×3 mesh, and the Coulomb kernel cut off across the vacuum. The PAW files are Mo_sv, C, N_GW and H. Each energy is the difference of two self-consistent total energies, with and without the hole (ΔSCF). The hole is spherical and has no spin, and the rest of the core is frozen. The runs have no spin. The electron goes to the Fermi level. Our own classical correction, for a charge and its mirror image with the calculated dipole, takes out the repulsion of the hole's periodic images. Charges are Bader's, from critic2, and count the hole's own. They're only a rough guide to a shift, since a hole makes its atom's basin swell, and the border between two atoms of one element moves easily. So a species' gain of Bader electrons overstates what the hole draws from the slab, most of all where its atom is bonded to the surface. A bond here is a distance within about 0.4 Å of the sum of two covalent radii.", "scale": "The calculation gives only differences, so each functional is made to match one measured line of each element, which no shift depends on: N 1s at 405.52 eV in NH3 gas (as given by Jana and Herbert, 2023); C 1s at 290.84 eV in CH4 gas (as given by Wang and Chong, 2025); Mo 3d5/2 at 227.9 eV from the Fermi level in molybdenum (as given by the X-Ray Data Booklet).", "known_errors": "Our lab check was on faces of metals, clean and with atoms or small molecules. r²SCAN missed 19 measured shifts of the substrate's own top atoms by 0.07 eV on average, or 20% of their mean size (RPBE by 0.06 eV and PBEsol by 0.06 eV), and by 0.1 at most, and had the right sign in 15 of the 15 of 0.2 eV or more. It missed 34 binding energies by 0.20 eV on average, or 0.05% (RPBE by 0.26 eV and PBEsol by 0.27 eV), and by 0.7 at most. In a change of those from one species or surface to another it missed by 0.29 eV, or 23% of the changes' mean size. That met our own marks. It had no case like this one, with such a species on this sort of substrate, so these values' errors may be larger. On the molecules by which we chose the PAW files, r²SCAN's shifts differed on average from those of all-electron PySCF, whose whole core relaxes, by 0.04 eV for N (1%; 8 molecules; 0.02 eV in the final-state part alone), 0.05 eV for C (1%; 10 molecules; 0.03 eV in the final-state part alone) and 0.17 eV for Mo (3%; 4 molecules; 0.04 eV in the final-state part alone). In tests on Al, Cu or Ru, a line moved by 0.02 eV on average and 0.07 at most with the holes twice as far apart, at the same coverage (6 holes, in PBEsol); by 0.01 eV on average and 0.02 at most with a finer k-mesh (6 holes, in PBEsol); by 0.04 eV on average and 0.14 at most with a cutoff of 600 eV and exact projectors (6 holes, in r²SCAN). At the top of a tall species the holes' distance moved one by 0.11 eV. No thicker slab of a metal was tested. No shift of a surface species from a free molecule was checked against measurements, and such a one also has the error of the face's vacuum level. The lines are for this coverage, and include the field of the species in the other cells. In three PBEsol tests outside metals, a quarter of the coverage moved a line by 0.14 to 0.37 eV, or 14 to 27% of the species' change to the vacuum level. A line also depends on its structure: bonds 0.02 Å shorter moved one molecule's Hf 4f by 0.22 eV.", "substrate": {"about": "Its own lines are of a hole in a supercell of 64 atoms of the bulk crystal, at the slab's calculated lattice. The scales' crystals have lattices of their own, so even a pure metal's line can differ a little from the one that sets its scale.", "binding_energy_eV": {"Mo 3d5/2": {"r²SCAN": 227.9, "RPBE": 227.9, "PBEsol": 227.9}}, "clean_face's_work_function_eV": {"r²SCAN": 4.63, "RPBE": 4.45, "PBEsol": 4.74}, "work_function_with_the_species_in_r²SCAN_eV": 3.27}, "lines": [{"line": "N 1s", "atom": "N1", "which_is": "N in NEt3, bonded to 3 C, and to Mo of the surface", "atoms_like_it_with_itself": 1, "bond_lengths_ang": {"C": [1.49, 1.49, 1.5], "surface Mo": [2.5]}, "height_over_the_clean_face's_outermost_heavy_atom_ang": 2.6, "binding_energy_eV": {"r²SCAN": 400.12, "RPBE": 400.12, "PBEsol": 400.18}, "shifts": [{"from": "free NEt3's N bonded to 3 C", "eV": {"r²SCAN": 0.59, "RPBE": 0.41, "PBEsol": 0.58}, "initial-state_part_in_r²SCAN_eV": 3.0, "final-state_part_in_r²SCAN_eV": -2.41}], "in_r²SCAN": {"bader_charge_without_and_with_the_hole_e": [-1.08, -1.11], "species'_gain_of_bader_electrons_with_the_hole": 0.4, "correction_for_the_hole's_images_already_included_eV": -0.04}}, {"line": "C 1s", "atom": "C2", "which_is": "C in NEt3, bonded to 2 H, N and C", "atoms_like_it_with_itself": 3, "bond_lengths_ang": {"H": [1.09, 1.11], "N": [1.49], "C": [1.52]}, "height_over_the_clean_face's_outermost_heavy_atom_ang": 2.9, "binding_energy_eV": {"r²SCAN": 285.83, "RPBE": 285.78, "PBEsol": 285.74}, "shifts": [{"from": "free NEt3's C bonded to 2 H, N and C", "eV": {"r²SCAN": -0.58, "RPBE": -0.76, "PBEsol": -0.61}, "initial-state_part_in_r²SCAN_eV": 2.0, "final-state_part_in_r²SCAN_eV": -2.58}], "in_r²SCAN": {"bader_charge_without_and_with_the_hole_e": [0.29, -0.79], "species'_gain_of_bader_electrons_with_the_hole": 0.45, "range_of_the_like_atoms'_initial-state_shifts_from_this_one_eV": [-0.12, 0.05], "correction_for_the_hole's_images_already_included_eV": -0.03}}, {"line": "C 1s", "atom": "C3", "which_is": "C in NEt3, bonded to 3 H and C", "atoms_like_it_with_itself": 3, "bond_lengths_ang": {"H": [1.09, 1.09, 1.09], "C": [1.52]}, "height_over_the_clean_face's_outermost_heavy_atom_ang": 4.3, "doubt": "With a hole in every cell the work function is under 2 eV, so the species probably draws too many electrons. In one such test, putting the holes twice as far apart cut those by 30%, and the line by 0.11 eV. The hole draws much of an electron from the slab, although it lies over 4 Å above the surface. That state may be weak in a spectrum, whose main line would then lie higher.", "binding_energy_eV": {"r²SCAN": 285.76, "RPBE": 285.73, "PBEsol": 285.64}, "shifts": [{"from": "free NEt3's C bonded to 3 H and C", "eV": {"r²SCAN": 0.03, "RPBE": -0.15, "PBEsol": -0.02}, "initial-state_part_in_r²SCAN_eV": 1.78, "final-state_part_in_r²SCAN_eV": -1.75}], "in_r²SCAN": {"bader_charge_without_and_with_the_hole_e": [-0.01, -1.11], "species'_gain_of_bader_electrons_with_the_hole": 0.44, "range_of_the_like_atoms'_initial-state_shifts_from_this_one_eV": [-0.08, 0.08], "correction_for_the_hole's_images_already_included_eV": -0.11}}, {"line": "Mo 3d5/2", "atom": "Mo4", "which_is": "surface Mo bonded to 10 Mo, and to N of the species", "atoms_like_it_with_itself": 1, "bond_lengths_ang": {"Mo": "2.72 to 3.19", "species N": [2.5]}, "height_over_the_clean_face's_outermost_heavy_atom_ang": 0.1, "binding_energy_eV": {"r²SCAN": 227.8, "RPBE": 227.77, "PBEsol": 227.79}, "shifts": [{"from": "the substrate's own line", "eV": {"r²SCAN": -0.1, "RPBE": -0.12, "PBEsol": -0.11}, "initial-state_part_in_r²SCAN_eV": 0.07, "final-state_part_in_r²SCAN_eV": -0.17}], "in_r²SCAN": {"bader_charge_without_and_with_the_hole_e": [0.16, -0.27], "correction_for_the_hole's_images_already_included_eV": 0.0}}], "agreement_of_the_functionals": {"shifts_whose_sign_they_agree_on": 2, "shifts_whose_sign_they_disagree_on": 0, "other_shifts_within_0.1_eV_of_zero_in_one_or_more": 2, "their_mean_span": "0.14 eV, or 43% of the shifts' mean size"}, "clean_face's_top_atoms'_binding_energies_in_r²SCAN_eV": ["Mo bonded to 10 Mo, 0.0 Å deep: 227.71", "Mo bonded to 14 Mo, 2.1 Å deep: 228.03"], "structure": {"about": "In Å, with z along the outward normal. The atoms with lines are numbered, and the rest of the species and the slab's nearest atoms follow.", "cell_ang": [[10.891, 0.0, 0.0], [-3.63, 10.268, 0.0], [0.0, 0.0, 22.0]], "atoms": ["N1 0.00 0.00 0.00", "C2 1.39 0.45 0.28", "C3 1.90 0.38 1.71", "Mo4 -0.29 0.23 -2.47", "C -1.52 -1.99 0.42", "C -0.12 -1.43 0.42", "C -0.99 0.80 0.78", "C -0.77 2.30 0.76", "H -2.10 -1.69 1.30", "H -1.49 -3.08 0.39", "H -2.12 -1.62 -0.44", "H 0.29 -1.53 1.43", "H 0.55 -2.02 -0.23", "H -0.98 0.45 1.83", "H -1.97 0.57 0.37", "H 0.09 2.62 1.36", "H -1.66 2.80 1.13", "H -0.59 2.67 -0.26", "H 1.49 1.47 -0.10", "H 2.05 -0.21 -0.33", "H 2.88 0.88 1.74", "H 2.05 -0.63 2.07", "H 1.24 0.91 2.41", "Mo -2.09 -2.34 -2.58", "Mo 2.47 0.23 -2.59", "Mo 0.65 -2.36 -2.62", "Mo -1.18 2.81 -2.59", "Mo -3.01 0.24 -2.61", "Mo -1.18 -1.05 -4.72", "Mo 0.63 1.51 -4.72", "Mo 1.56 2.83 -2.62", "Mo -2.07 1.51 -4.72", "Mo 1.53 -1.04 -4.71", "Mo 3.37 -2.35 -2.59", "Mo -1.17 -4.92 -2.59", "Mo 6.07 -2.33 -2.59"]}, "run_times": ["the ground state of a slab in VASP, in PBEsol and then RPBE and then r²SCAN (86 atoms): 1,914 s on 16 vCPUs (Intel Xeon).", "a core hole of a slab in VASP, in PBEsol and then RPBE and then r²SCAN, 4 runs (86 atoms): 2,079 to 3,487 s each on 16 vCPUs (AMD EPYC)."]}